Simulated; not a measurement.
{"film": "amorphous In–Ga–Zn oxide (In:Ga:Zn = 1:3:6)", "defect": "one added H", "method": "Plane-wave PAW DFT in VASP 6.6.1, with the potentials In_d, Ga_d_GW, Zn, O and H, at 450 eV, in a periodic amorphous cell of about 72 metal atoms, made self-consistent at the one k-point (¼, ¼, ¼). Each run begins with a rough one in PBEsol, which in a charged cell gives a BRMIX warning, as it starts from neutral atoms. Every run is a single point at a structure that r²SCAN relaxed in our DFT code, in a cell that a learned potential had quenched. A defect's structure is a minimum from a search about one site. It needn't be the lowest there, nor its charge the stable one. The cell has one defect for about 100 O, and a uniform background cancels any charge. Its O are matched to the perfect film's by the least movement, which also names any vacant site, and a distance from the defect is from the nearest of that site and its H. r²SCAN and LAK are meta-GGAs, and HSE06 is a screened hybrid. A shift is a core electron's binding energy, as XPS sees it, less its element's mean in the perfect cell. An initial-state shift has no hole, and is that of the depth of r²SCAN's 1s level, for the metals too. A shift with the hole comes from the cost in total energy of taking an electron from one atom's O 1s, In 3d, Ga 2p or Zn 2p shell and out of the cell, while the valence electrons relax, without spin, and the atoms and the other core electrons are held. That cost less the 1s level's depth is set against its mean over eight O, or two atoms of that metal, drawn at random from the perfect cell, and the difference is added to the initial-state shift. A defect's cell is aligned with the perfect one on the levels of the half of the atoms that lie furthest from the defect. The atoms described are any hydroxyl's O, the nearest metal to any H on metal and, where electrons are trapped, the nearby metal or pair of metals whose spheres gain most s electrons in r²SCAN. Beside an H, those must also match the metals that hold the electrons in our DFT code. If that leaves no O or no metal, the most changed one is added, which is that within 4 Å whose 1s level the defect moves most, up or down. In, Ga and Zn count as bonded to O within 2.65, 2.35 and 2.5 Å, and to H within 2.45, 2.2 and 2.25, and H to O within 1.3.", "film's_making": "The film is modelled by 8 cubic, periodic and stoichiometric cells of 154 atoms, with no surface and no hydrogen of their own. A learned potential cooled each from a melt, at 10 K/ps from 1,900 to 700 K, at no pressure. r²SCAN relaxed the cells to zero pressure, though a cube keeps a shear stress of about 1 GPa, and aged them: it put a vacancy (neutral, and +2) or a proton at each O, or a hydride beside each metal atom, relaxed, undid that and relaxed again, and kept any form that was over 0.04 eV lower with no O–O or metal–metal bond. A wider search can still find lower ones. A sputtered or ALD film isn't made so, and its structure may differ.", "known_errors": "An initial-state shift can have the wrong sign beside a defect: in our first 450 or so defects, r²SCAN's hole added 0.4 to 1.0 eV at a hydroxyl, and took 0.3 to 1.0 eV from a metal with trapped electrons, 0.2 ± 0.1 from a hydride's metal and 0.1 ± 0.2 from an O beside a vacancy. Beside a charged defect that was alone, with no free carriers, the shifts would be roughly 0.2 eV higher for each positive charge and lower for each negative one, which can be 100% of them, and that isn't added. The few drawn atoms leave the zero of the shifts with a hole unsure by about 0.04 eV, or 8% of a shift of 0.5 eV. In five defects' cells, a cutoff of 600 eV or four k-points moved r²SCAN's shifts by at most 0.01 eV, or 2% of their mean size. Between gases, such shifts were within about 5% of those of PySCF with all electrons, though each metal had only two or three gases. No larger cell was tried, and no second code has repeated a film.", "lab_check": "Against hydroxyls' measured O 1s shifts in eight crystalline hydroxides and oxyhydroxides, r²SCAN's were 14% (0.16 eV) off on average, mostly too small, which passes our bar of 25%. LAK's and HSE06's were 12% off. In amorphous InGaZnO₄, ZnGa₂O₄ and ZnAl₂O₄, seven separations of O 1s from a metal's line, less the same in that metal's own oxide, were 92% (0.23 eV) off in r²SCAN, which misses that bar, though the sources themselves scatter by 0.1 to 0.3 eV. The shifts of metal–metal bonds in GaSe and InSe had the right sign and were 33% too small, but are too few for a test. No shift at a vacancy or a hydride was checked.", "series": "XPS shifts: added H atoms in amorphous In–Ga–Zn oxide (In:Ga:Zn = 1:3:6)", "cell": {"name": "cell 3, site 132", "atoms_with_no_defect": "In7 Ga21 Zn42 O84", "side_Å": 12.53, "film's_density_g/cm³": 5.44}, "charge": "+1", "hydrogen_is": "a hydroxyl", "atoms_within_4_Å_of_the_defect_or_described_below,_by_their_numbers_in_this_cell,_xyz_in_Å": "H 154: 0.00 0.00 0.00; O 94: -0.84 0.48 0.06; O 75: 1.86 -1.20 -0.42; Zn 69: -2.08 -0.51 1.23; Zn 49: 1.88 0.35 -1.63; In 5: -0.88 2.30 -1.05; O 92: 0.27 1.25 -2.59; O 74: 0.54 -2.02 2.02; Ga 26: 2.18 -1.44 1.35; Zn 59: -1.34 -2.35 -1.28; O 144: 2.31 1.90 -0.56; Zn 35: 0.32 -0.21 3.06; O 124: 2.11 0.19 2.26; O 78: -2.55 -2.06 0.16; O 99: -1.63 -0.29 3.05; O 132: -2.03 -1.02 -2.67; O 115: -0.36 3.49 0.60; Zn 37: 2.84 1.79 1.32; Ga 10: -0.99 0.20 -3.51; O 108: 0.12 -3.12 -2.23; O 142: 2.27 -0.92 -3.06", "about_this_form": ["This form is a minimum in r²SCAN, but not in HSE06. Relaxing it in HSE06 in our DFT code led to another structure, with a move of 0.8 Å. All values here, HSE06's included, are at r²SCAN's structure."], "atoms": [{"line": "O 1s of atom 94", "is": "a hydroxyl's O", "neighbours_(and_how_many_O_each_metal_has)": "Zn at 1.97 Å (4 O), In at 2.14 Å (5 O); H at 0.970 Å", "from_the_defect_Å": 0.97, "in_the_perfect_film": "Zn at 1.97 Å (4 O), Zn at 2.08 Å (4 O), In at 2.11 Å (5 O)", "moved_from_there_Å": 0.55, "initial-state_shift_in_r²SCAN_eV": 0.56, "of_which_the_change_from_the_perfect_film_eV": 1.0, "shift_with_the_hole_eV": {"r²SCAN": 1.22, "LAK": 1.38, "HSE06": 1.25}}, {"line": "Zn 2p of atom 59", "is": "the most changed metal within 4 Å", "neighbours": "O at 1.90, 1.90, 2.04 and 2.19 Å; nearest metal Ga at 2.82 Å", "from_the_defect_Å": 2.99, "in_the_perfect_film": "O at 1.98, 1.99, 2.01 and 2.08 Å; nearest metal Zn at 2.79 Å", "moved_from_there_Å": 0.7, "initial-state_shift_in_r²SCAN_eV": 0.39, "of_which_the_change_from_the_perfect_film_eV": 0.36, "shift_with_the_hole_eV": {"r²SCAN": 0.3, "LAK": 0.3, "HSE06": 0.31}}], "other_atoms_within_4_Å": {"columns": "the atom (and its neighbours), its distance from the defect in Å, its initial-state shift in r²SCAN, and the change in that from the perfect film, in eV", "rows": ["O 75 (InGaZn) 2.25 -0.31 0.19", "Zn 69 (4 O) 2.47 0.00 0.09", "Zn 49 (4 O) 2.51 0.05 0.32", "In 5 (5 O) 2.68 0.29 0.09", "O 92 (InGaZn2) 2.89 0.44 0.15", "O 74 (Ga2Zn) 2.91 0.07 0.05", "Ga 26 (4 O) 2.95 -0.21 0.10", "O 144 (GaZn2) 3.04 -0.03 0.13", "Zn 35 (4 O) 3.08 0.42 0.06", "O 124 (GaZn2, was GaZn3) 3.10 0.05 -0.01", "O 78 (Zn4) 3.28 0.18 0.43", "O 99 (Zn4, was Zn3) 3.47 -0.20 0.12", "O 132 (Ga2Zn) 3.50 0.03 0.11", "O 115 (InGaZn) 3.56 0.26 0.04", "Zn 37 (4 O) 3.61 -0.16 0.01", "Ga 10 (4 O) 3.65 -0.10 -0.01", "O 108 (InZn3, was Zn4) 3.84 -0.03 0.01", "O 142 (InZn3) 3.92 -0.56 0.11"]}, "initial-state_shifts_in_r²SCAN_of_the_cell's_83_O_other_than_a_hydroxyl's": {"mean_change_from_the_perfect_film_of_the_11_within_4_Å_eV": 0.12, "greatest_eV": {"here": 1.13, "at_the_same_sites_in_the_perfect_film": 1.12}, "number_over_+0.8_eV": {"here": 1, "at_the_same_sites_in_the_perfect_film": 1}}, "rough_addition_to_the_shifts_beside_the_defect_if_it_were_alone,_with_no_background_or_free_carriers,_as_a_point_charge_in_the_film's_calculated_static_permittivity_eV": 0.23, "mean_seconds_for_one_hole_on_16_vCPUs,_with_the_last_two_starting_from_r²SCAN's_orbitals": {"the start in PBEsol": 206, "r²SCAN": 288, "LAK": 330, "HSE06": 2219}, "run_times": ["r²SCAN ground state, with core levels and field gradients, in VASP, 2 runs (154 to 155 atoms): 355 to 477 s each on 16 vCPUs (AMD EPYC, Intel Xeon).", "single points with a core hole in r²SCAN, then LAK, then HSE06, in VASP, 2 runs (155 atoms): 3,039 to 3,051 s each on 16 vCPUs (AMD EPYC).", "LAK ground state, with core levels and field gradients, in VASP (155 atoms): 708 s on 16 vCPUs (Intel Xeon).", "HSE06 ground state, with core levels and field gradients, in VASP (155 atoms): 2,856 s on 16 vCPUs (Intel Xeon)."]}